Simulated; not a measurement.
{"series": "the O 1s line of O that is bonded to three Al and one Ti at an interface, from that of the amorphous Al₂O₃ there, by the stack", "what_changes": "the stack, and the atom's own place and strain", "about": "These values are gathered from the members' own records, and the series may have further members that aren't given here. A pair of members is compared in the methods that have both. The methods disagree on it if two put it in opposite orders, each by more than any stated margin, and it's otherwise too close to tell if one is within that margin. Signs are counted likewise. A percentage is null where the mean size is within the margin. Agreement between methods doesn't show that they're right.", "quantities": [{"quantity": "its shift, in eV", "methods_and_checks": ["XPS binding energies by ΔSCF in VASP 6.6.1, with plane waves to 420 eV and PAW potentials, in the meta-GGA r²SCAN, the meta-GGA LAK and the GGA PBEsol, each self-consistent. A binding energy is the total energy with one core electron taken from one atom, less the ground state's, with the atoms held. The valence electrons relax about the hole. The hole is spherical and has no spin, and the other core electrons are frozen, so there are no multiplets, spin–orbit splittings, satellites or widths. The structures were relaxed beforehand in our DFT code's r²SCAN. The runs have the one k-point (¼, ¼, 0), 0.2 eV of Gaussian smearing and no spin. The electron goes to the Fermi level, so the cell stays neutral. The hole's periodic images are removed by this study's own model of a Gaussian charge between grounded plates, with the oxide's calculated optical permittivity. The metal's electrons screen the hole, partly on its own atom, whose gain is counted in the bands within about 1 eV of the Fermi level. Holes are made only in the metal and within about 5.5 Å of it, since in so small a cell a further one and its images can pull the oxide's conduction band down to the Fermi level. Each binding energy is calculated as a difference from the same line in a gas, and put on an absolute scale by the measured O 1s at 539.9 eV in H₂O (as given in Huang, J. Chem. Theory Comput., 20, 7990, 2024). A shift uses no measured value. Against measurements, this study's HSE06 values (r²SCAN's at metals) were off on average by 0.32 eV (28.4%) in 55 shifts of atoms at interfaces or defects (with the right sign in 50 of the 51 of 0.3 eV or more), 0.33 eV (12.1%) in 16 shifts between layers (with the right sign in 16 of the 16 of 0.3 eV or more) and 0.42 eV (42% of a typical shift of 1 eV) in 38 lines counted from another element's or from a metal's Fermi level. Our marks are 25% with nine right signs in ten for each of the first two groups, and 0.5 eV for the third. By those, the first misses. Without GeO₂'s values, whose miss led us to change Ge's PAW file, the first group was 0.29 eV (26.6%) off, and the first misses. 49 more measured values have no calculated one. A measured peak's assignment to a bonding is itself often inferred, and some were measured on another shell, as Ga's and Ge's 3d. Of the shifts in the first two groups, O's 12 were 0.50 eV (32.1%) off. As a test of the frozen core, HSE06's shifts between gas molecules were set against all-electron ΔSCF in PySCF: O 1s was, on average over 15 shifts, 0.02 eV (1%) off. Each value is one atom's, in one small model, and atoms of one bonding differ by a few tenths of an eV in a glass. The core is frozen but for the hole."], "members": [{"member": "O222 in a stack of amorphous Al₂O₃ between TiN(001) electrodes, 2.0 Å into the amorphous Al₂O₃ from the electrode's outer plane at interface 2", "note": "In r²SCAN this glass's bands lie about 0.6 eV lower in its middle than near its faces, which a charged defect feels. At a gate the oxide's mean line has the screening of up to three holes, which the metal screens unevenly, so it's uncertain by a few tenths of an eV.", "r²SCAN": -0.9, "LAK": -0.94, "PBEsol": -0.78}, {"member": "O292 in a stack of amorphous Al₂O₃ between TiN(001) electrodes with 5.2 more O per nm², 2.0 Å into the amorphous Al₂O₃ from the electrode's outer plane at interface 2", "note": "At a gate the oxide's mean line has the screening of up to three holes, which the metal screens unevenly, so it's uncertain by a few tenths of an eV.", "r²SCAN": 0.04, "LAK": 0.02, "PBEsol": 0.03}], "agreement": {"margin": 0.1, "all methods": {"on_each_member's_sign": {"agree": 1, "disagree": 0, "too_close_to_tell": 1}, "on_each_pair's_order": {"agree": 1, "disagree": 0}}, "LAK against r²SCAN": {"on_each_member's_sign": {"agree": 1, "disagree": 0, "too_close_to_tell": 1}, "on_each_pair's_order": {"agree": 1, "disagree": 0}, "mean_difference": -0.03, "mean_absolute_difference_as_percent_of_the_mean_size": 6.4, "mean_absolute_difference_in_changes_between_members_as_percent_of_their_mean_size": 2.1}, "PBEsol against r²SCAN": {"on_each_member's_sign": {"agree": 1, "disagree": 0, "too_close_to_tell": 1}, "on_each_pair's_order": {"agree": 1, "disagree": 0}, "mean_difference": 0.055, "mean_absolute_difference_as_percent_of_the_mean_size": 13.8, "mean_absolute_difference_in_changes_between_members_as_percent_of_their_mean_size": 13.8}}}]}